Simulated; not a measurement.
{"formula": "La8IrPd2", "space_group": "C2/m", "property": "electric field gradients and quadrupole couplings", "method": {"name": "r²SCAN", "program": "our DFT code", "known_error": "These runs use our DFT code's usual PAW data, as the ground state did."}, "notes": ["The gradients are for atoms at rest. Vzz is the tensor's principal value of largest size. A coupling is the size of eQVzz/h, for the isotope's tabulated quadrupole moment Q (Stone, IAEA, INDC(NDS)-0833, 2021). A site's number counts its element's sites in the structure's order.", "Spin–orbit coupling is left out, which can move the gradients at and beside Ir. In our tests it moved some heavy elements' by next to nothing, and Bi's in Bi₂Se₃ by over half.", "The gradients are those of the magnetic state, whose order, uneven filling of the orbitals or slight distortion can give a site a gradient or an asymmetry that the structure's symmetry forbids. Where it makes a site's atoms differ, the largest is given. An NQR line leaves out the hyperfine field of that order, which would split it."], "caution": "Some of these results are doubtful; see the notes after them.", "structure": {"cell": {"a": 19.152, "b": 4.059, "c": 9.334, "beta": 94.17}, "sites": [["La", "4i", 0.0943, 0, 0.5348], ["La", "4i", 0.1538, 0, 0.9769], ["La", "4i", 0.277, 0, 0.6653], ["La", "4i", 0.4895, 0, 0.7909], ["Ir", "2a", 0, 0, 0], ["Pd", "4i", 0.3313, 0, 0.2607]], "relaxed_in": "r²SCAN", "starting_structure": "a calculated one from the Alexandria database"}, "values": {"sites": {"La1": {"Vzz_1e21_V_per_m2": 8.65, "asymmetry": 0.65, "isotope": "139La", "quadrupole_coupling_size_MHz": 43.1, "highest_NQR_line_MHz": 8.83}, "La2": {"Vzz_1e21_V_per_m2": -1.93, "asymmetry": 0.1, "isotope": "139La", "quadrupole_coupling_size_MHz": 9.6, "highest_NQR_line_MHz": 2.06}, "La3": {"Vzz_1e21_V_per_m2": 4.59, "asymmetry": 0.62, "isotope": "139La", "quadrupole_coupling_size_MHz": 22.8, "highest_NQR_line_MHz": 4.7}, "La4": {"Vzz_1e21_V_per_m2": 2.47, "asymmetry": 0.14, "isotope": "139La", "quadrupole_coupling_size_MHz": 12.3, "highest_NQR_line_MHz": 2.63}, "Ir": {"Vzz_1e21_V_per_m2": -14.4, "asymmetry": 0.44, "Vzz_axis": "towards a neighbouring La", "isotope": "191Ir", "quadrupole_coupling_size_MHz": 284, "highest_NQR_line_MHz": 146}, "Pd": {"Vzz_1e21_V_per_m2": 8.91, "asymmetry": 0.42, "isotope": "105Pd", "quadrupole_coupling_size_MHz": 142, "highest_NQR_line_MHz": 41.3}}}, "ground_state": {"method": "r²SCAN", "program": "our DFT code", "energy_above_hull_meV_per_atom": 35, "magnetic_order": "ferromagnetic", "kind_of_order_is_decided_in_this_method": false}, "notes_on_the_results": {"notes": ["By Löwdin's projections in our DFT code, Ir's d orbitals hold 8.08 electrons, and dxy + dx²−y² − (dxz + dyz)/2 − dz² is +0.02, with z along the axis of Vzz. These counts move charge from anions to cations, so they compare only between sites with like neighbours, and to about 0.03 electron. A positive imbalance makes Vzz more positive, but uneven p orbitals, which aren't counted, often outweigh it.", "The gradient at Pd is what is left of large parts that cancel. In our repeats of gradients over 0.3 × 10²¹ V/m² that passed our other checks, our DFT code's and VASP's sizes differed by over a quarter at 3 of 36 sites of Pd.", "The gradient at Ir is less sure than the known error says.", "At La1, La2, La3, La4 and Pd, a coarser mesh of k-points may change the gradient by up to a quarter, or by 0.04 × 10²¹ V/m² where it is small.", "The remaining notes are on the crystal's structure and ground state.", "The magnetic order is undecided, since the lowest states are too close to rank with confidence. DFT often gives a metal weak moments that the real one lacks, so this one's may not be real."]}, "run_times": {"this_property": ["Our DFT code, r²SCAN single point with electric field gradients (11 atoms, 576 k-points, spin-polarised): 5.1 min on 16 vCPUs (Intel Xeon).", "Our DFT code, r²SCAN single point with electric field gradients on a coarser k-mesh as a check (11 atoms, 240 k-points, spin-polarised): 2.8 min on 16 vCPUs (Intel Xeon).", "Our DFT code, r²SCAN single point (11 atoms, 240 k-points, spin-polarised): 1.9 min on 16 vCPUs (AMD EPYC).", "Together these used 2.6 vCPU-hours."]}}